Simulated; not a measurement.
{"formula": "Cs5FeO4", "space_group": "P2_1/c", "property": "orbital make-up of the electronic states", "method": {"name": "r²SCAN+U+rVV10 (U = 2.5 eV on Fe), with Löwdin's projections of the states", "program": "our DFT code", "known_error": "In our tests on eleven compounds of Cr to Ni, VASP's U, which acts on other orbitals than our DFT code's, gave the d states 1 to 9 points more of the valence edge, in one made the lowest empty state another band's, and moved the d states' centre up by up to 0.4 eV and the anion's p down by up to 0.6 in the five where those were compared, while another choice of orbitals often changes a share by 10 to 60% of itself."}, "notes": ["Our DFT code projects the states on free atoms' orbitals, made orthogonal by Löwdin's method, and our own script averages over energy, so counts and shares are approximate.", "A shell's centre is the mean energy of the middle 80% of its filled states, over all its element's atoms, and its marks are the means around their 10% and 90% points. Its count includes its share of the bonds, so a formally empty shell has one too.", "What a shell has below the lowest energy that is counted, as in the 2s bands of N, O and F, is left out, so its count can be short.", "Energies are from the valence-band top, and states are counted down to −12 eV, or −17 for Cs 5p. A shell may have gaps between its marks, so its centre is a mean and needn't be a level. Weight in a distant band can pull a mark far out, and the centre too.", "The U lowers the filled states of the shell that it acts on and raises the empty ones, so these figures depend on its size.", "The shares of the highest filled and the lowest empty state are means over any states that are degenerate with them. Those within 0.3 eV can differ, since a flatter band nearby can outweigh that state.", "The empty d shell of Cs isn't projected on, so the other atoms' shares take in part of that weight.", "These states are calculated without spin–orbit coupling, which would split Cs 5p.", "The remaining notes are on the crystal's structure and ground state.", "In our tests on oxides, the gap in r²SCAN with a U missed measured ones by 0.5 eV on average, and was about as often too wide as too narrow.", "r²SCAN+U+rVV10 can choose the wrong magnetic order, or give one to a crystal that really has none."], "caution": "Some of these results are doubtful; see the notes after them.", "structure": {"cell": {"a": 11.309, "b": 12.618, "c": 7.189, "beta": 99.65}, "sites": [["Cs", "4e", 0.0037, 0.1399, 0.4234], ["Cs", "4e", 0.1319, 0.0721, 0.9507], ["Cs", "4e", 0.2667, 0.7014, 0.5033], ["Cs", "4e", 0.3525, 0.175, 0.6766], ["Cs", "4e", 0.4955, 0.5762, 0.2475], ["Fe", "4e", 0.2465, 0.5327, 0.8921], ["O", "4e", 0.1102, 0.5975, 0.7453], ["O", "4e", 0.2299, 0.5358, 0.1517], ["O", "4e", 0.258, 0.1135, 0.3215], ["O", "4e", 0.3901, 0.6065, 0.8586]], "relaxed_in": "r²SCAN+U+rVV10 (U = 2.5 eV on Fe)", "starting_structure": "a calculated one from the Materials Project"}, "values": {"filled_shells": {"Cs 5p": {"electrons_per_atom": 5.9, "centre_eV": -8.7, "lower_mark_eV": -9.6, "upper_mark_eV": -8.0}, "Fe 3d": {"electrons_per_atom": 5.8, "centre_eV": -4.56, "lower_mark_eV": -5.4, "upper_mark_eV": -0.8}, "O 2p": {"electrons_per_atom": 5.3, "centre_eV": -1.41, "lower_mark_eV": -3.3, "upper_mark_eV": -0.3}}, "shares_within_0.3_eV_of_the_valence_band_top_percent": {"O 2p": 78, "Fe 3d": 15, "the rest": 8}, "shares_within_0.3_eV_of_the_conduction_band_bottom_percent": {"O 2p": 3, "Fe 3d": 2, "the rest": 95}, "shares_of_the_highest_filled_state_percent": {"O 2p": 79, "Fe 3d": 14, "the rest": 7}, "shares_of_the_lowest_empty_state_percent": {"O 2p": 1, "the rest": 99}, "other_spins_edge_below_the_valence_band_top_eV": 0.05, "other_spins_edge_above_the_conduction_band_bottom_eV": 0.04, "top_and_bottom_have_opposite_spins": false}, "ground_state": {"method": "r²SCAN+U+rVV10", "program": "our DFT code", "energy_above_hull_meV_per_atom": 0, "magnetic_order": "ferrimagnetic", "kind_of_order_is_decided_in_this_method": false}, "notes_on_the_results": {"notes": ["The highest energy at which Cs 5p holds most of the states is −7.71 eV, and the next band begins 2.25 eV above that.", "The rest of the states lies in shells that aren't named, such as most elements' outer s, or in no orbital, as between the atoms. At the conduction-band bottom it is so large that the named shells are a poor description. Most metals' empty p shells aren't projected on, so their neighbours' counts and shares take in part of that weight.", "The remaining notes are on the crystal's structure and ground state.", "The magnetic order is undecided, since the lowest states are too close to rank with confidence.", "The gap depends on the order: in r²SCAN+U+rVV10 and on the same k-points, another state, with opposed spins and no net moment, has a gap that is 0.06 eV wider."]}, "run_times": {"this_property": ["Our DFT code, r²SCAN+U+rVV10 single point with density of states (40 atoms, 36 k-points, 200-point k-mesh for the density of states, spin-polarised): 20 min on 16 vCPUs (AMD EPYC)."]}}